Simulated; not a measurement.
{"formula": "MnTeSe4", "space_group": "C2/m", "property": "plasma frequency and Fermi velocity", "method": {"name": "r²SCAN+rVV10", "program": "The DFT code and BoltzTraP2 26.3.1", "known_error": "In our tests on 28 metals, its plasma frequencies missed the measured ones by 13% in the median and were mostly too high, most of all in the magnets Fe and FeSn, at 1.7 and 2.6 times the measured."}, "notes": ["BoltzTraP2 interpolated the bands from 403 irreducible k-points. The sums over the Fermi surface are at 300 K, without spin–orbit coupling. The plasma frequency is Drude's, unscreened. All electrons are taken to have one mean free path λ, which isn't calculated. Correlations that make electrons heavier are left out.", "These are the figures of the magnetic order that is given, and can change much with that order.", "The remaining notes are on the crystal's structure and ground state.", "Without a U, r²SCAN+rVV10 can turn an insulating sulfide or selenide with moments into a metal, as r²SCAN did GaV₄S₈ in our tests, though most such metals had no gap in HSE06 either.", "r²SCAN+rVV10 can give a metal moments that are too large, or that the real one lacks, and can choose the wrong order."], "structure": {"cell": {"a": 13.494, "b": 3.736, "c": 6.57, "beta": 118.49}, "sites": [["Mn", "2a", 0, 0, 0], ["Te", "2d", 0, 0.5, 0.5], ["Se", "4i", 0.1319, 0, 0.8286], ["Se", "4i", 0.377, 0, 0.7373]], "relaxed_in": "r²SCAN+rVV10", "starting_structure": "a calculated one from the Alexandria database"}, "values": {"plasma_frequency_eV": 2.07, "rms_fermi_velocity_1e5_m_per_s": 4.13, "resistivity_times_mean_free_path_1e-16_ohm_m2": 49.3, "lowest_plasma_frequency_eV": 1.65, "highest_plasma_frequency_eV": 2.35, "resistivity_times_mean_free_path_along_best_axis_1e-16_ohm_m2": 40.4, "resistivity_times_mean_free_path_along_worst_axis_1e-16_ohm_m2": 73.7, "spin_polarisation_of_current_percent": 84}, "ground_state": {"method": "r²SCAN+rVV10", "program": "dft", "energy_above_hull_meV_per_atom": 50, "magnetic_order": "ferromagnetic"}, "notes_on_the_results": {"notes": ["The plasma frequency is 2.35 eV along b, 2.16 at 22° from the normal to the ab plane and 1.65 at 3° from [10−1], with a root mean square of 2.07.", "The resistivity times λ is 40.4 × 10⁻¹⁶ Ω m² along b, 44.4 at 25° from the normal to the ab plane and 73.7 at 6° from [10−1], with a harmonic mean of 49.3.", "The mean plasma frequency is 1.99 eV for the majority spin and 0.59 eV for the minority spin, which add in squares. In these sums the two spins have 0.22 and 0.01 states per eV and atom, with root-mean-square velocities of 4.09 and 4.66 × 10⁵ m/s. With one relaxation time, the current's spin polarisation is 84%, in favour of the majority spin."]}, "run_times": {"this_property": ["r²SCAN+rVV10 single point with band energies, 3 runs (6 atoms, 768 k-points, spin-polarised): from 26 s (bands at 146 k-points) to 39 s (bands at 320 k-points) on 16 vCPUs (AMD EPYC), summing to 93 s.", "BoltzTraP2, band interpolation and Boltzmann transport, 2 runs (6 atoms, 5 bands): 4 s (146 irreducible k-points) and 5 s (403 irreducible k-points) on 4 vCPUs (AMD EPYC).", "Together these used 25 vCPU-minutes."]}}